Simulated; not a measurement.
{"material": "amorphous SiO₂/largely crystalline HfO₂ with an oxide layer of 75% B and 25% Ga", "family": "dipole layers between amorphous silica and largely crystalline hafnia", "design": {"dopant": "B", "codopant": "Ga", "share": 25}, "added_cations_1e14_per_cm2": {"B": 5.44, "Ga": 1.81}, "method": "Learned potentials made this structure. NEP89 quenched the two films, and PET-MAD relaxed them, and then, with every mass set to 25 u, melted the middle of the stack at 5000 K, held it at 3200 K for 4.5 ps, cooled it to 1400 K in 9 ps and then to 100 K, and relaxed it. r²SCAN at 500 eV (PAW, Γ point, dipole correction) then relaxed it for up to 12 steps, towards 0.12 eV/Å. Atoms tagged 0 stayed where the potentials put them, and those tagged 2 moved as one body. The undoped stacks' and crystalline oxides' values were calculated beforehand in the DFT code, with the same PAW files. A threshold shift is the vacuum step of a blank, which is the same stack with a layer of HfO₂, less this stack's.", "check_against_measurements": "This method missed its check: for six elements, differences between mean shifts were 0.32 V off, where 0.25 was allowed and predicting no change gives 0.44. That supports a large change's direction, and not its size. The other quantities are unchecked. No measured shift was compared for B. No measured shift was compared for Ga.", "limits": "There is no silicon channel, gate metal or fixed charge, and the layer was put at the interface by hand. The potentials have no explicit long-range electrostatics. PET-MAD's energies favour large dipoles more than r²SCAN's do, so it probably exaggerates differences between layers. The slab's free faces can set its gap. The melt's height is fixed by an assumed volume for each oxide, which the added thickness mostly repeats.", "note": "This is one small glass. Its step scatters from glass to glass by 0.6 to 1.2 V, depending on the layer, so only the mean of many is a prediction. A state's shares are as the DFT code divides it among the atoms, and another division would give other shares.", "zero_of_the_shifts": "The blank only adds HfO₂ to HfO₂, which should shift nothing, yet its vacuum step lies 0.26 ± 0.05 V from that of the stack with no layer, for an unknown cause. So the zero of these shifts is unsure by about that much, and those from the blank were mostly more negative than the measured ones.", "threshold_shift_of_all_cells_V": {"mean": 0.026, "standard_error": 0.08, "cells": 128, "mean_from_the_stack_with_no_layer": 0.29}, "r2SCAN": {"vacuum_step_hafnia_less_silica_eV": -1.402, "slab_gap_eV": 4.53, "highest_filled_state_shares": {"Si": 0.0, "O": 0.95, "Hf": 0.01, "B": 0.02, "Ga": 0.02}, "lowest_empty_state_shares": {"Si": 0.0, "O": 0.4, "Hf": 0.6, "B": 0.0, "Ga": 0.0}, "threshold_shift_V": -0.464, "largest_force_left_eV_per_angstrom": 0.059, "dopants": {"B": {"effective_coordination_number": 3.1, "oxygen_bond_angstrom": 1.393, "share_of_its_oxygens_on_Si": 0.26, "share_of_its_oxygens_on_Hf": 0.68}, "Ga": {"effective_coordination_number": 3.96, "oxygen_bond_angstrom": 1.834, "share_of_its_oxygens_on_Si": 0.38, "share_of_its_oxygens_on_Hf": 0.38}}, "Si_O_Si_bridges": 43, "oxygens_on_one_Si": 10, "O_O_bonds": 0}, "structure_from_the_learned_potentials": {"cell_angstrom": [10.5, 10.5, 29.0], "elements": "Si O O O O Si O Si O O O O O O O O Si O O O O Si Si O Si Si Si Si O O O O O O O O O Si O O O Si Si O O O Si O Si Si Si Si O O Si O O O O O O O Si Si O O Si Si O Si O O O O O O O Hf O O O O O O Hf Hf Hf Hf Hf Hf Hf O O Hf Hf Hf Hf Hf Hf Hf Hf Hf Hf O O O O O Hf O O O Hf O O Hf O O O O O O O O O O O O O Hf O O Hf O O O O O Hf O O O O O O O O B O O O B B B O B Ga Ga O O O O O B", "tags": "00000110011001011111111110001000100000011011111001110100100101001111111022111212111212111222212111111221221221112122111222122212221122221112211211111111111111111111", "positions_angstrom": [[9.438, 1.567, 7.554], [3.667, 6.087, 7.713], [10.252, 8.343, 5.933], [7.912, 2.169, 7.706], [0.241, 3.894, 8.835], [10.369, 9.341, 12.156], [7.307, 1.561, 13.344], [0.986, 3.529, 7.461], [6.335, 0.138, 7.468], [5.76, 3.561, 12.613], [5.718, 9.302, 10.203], [3.45, 8.221, 9.236], [4.907, 9.695, 5.576], [1.535, 2.437, 10.629], [9.073, 8.654, 8.432], [0.962, 3.337, 15.15], [4.317, 4.281, 12.824], [7.599, 0.39, 11.01], [3.293, 4.127, 11.584], [2.16, 0.211, 15.351], [0.868, 8.773, 13.24], [6.986, 3.126, 13.576], [8.361, 0.845, 12.344], [1.446, 8.003, 15.858], [10.259, 5.03, 9.845], [6.342, 1.71, 7.823], [2.511, 9.424, 8.646], [1.383, 8.343, 6.136], [10.463, 1.743, 18.484], [2.467, 2.821, 7.584], [5.47, 8.047, 7.516], [5.261, 2.635, 7.007], [9.384, 2.037, 11.996], [9.355, 0.16, 6.773], [1.267, 4.969, 6.787], [10.402, 2.577, 6.698], [9.43, 6.233, 9.173], [3.481, 10.419, 5.988], [10.253, 1.352, 8.947], [1.958, 10.495, 9.665], [5.377, 6.687, 9.785], [2.72, 5.62, 6.466], [4.963, 10.224, 13.685], [9.218, 4.415, 10.921], [5.832, 1.473, 9.468], [5.914, 7.584, 12.291], [1.714, 3.898, 11.353], [7.583, 8.795, 6.188], [6.082, 9.27, 6.653], [5.999, 0.335, 10.682], [6.128, 7.81, 10.716], [9.099, 7.728, 9.75], [2.229, 6.995, 5.703], [0.291, 0.188, 11.388], [9.071, 9.065, 6.844], [2.196, 9.582, 5.418], [3.499, 3.488, 13.969], [1.453, 8.596, 7.742], [3.56, 4.339, 5.8], [7.683, 7.621, 10.45], [3.37, 10.364, 7.628], [10.063, 8.261, 10.959], [4.518, 7.212, 8.525], [3.714, 2.834, 6.487], [9.029, 9.978, 13.014], [8.373, 3.979, 13.33], [2.54, 3.506, 15.231], [9.557, 3.609, 12.278], [6.615, 3.353, 15.142], [0.834, 1.054, 10.145], [5.2, 0.376, 12.148], [3.457, 1.497, 5.557], [0.293, 9.966, 21.556], [3.797, 2.193, 21.764], [3.444, 9.108, 17.754], [0.636, 3.857, 12.601], [6.699, 6.41, 14.221], [7.296, 0.72, 23.145], [5.709, 3.361, 19.956], [7.292, 9.966, 21.558], [6.783, 4.047, 17.656], [5.459, 6.004, 19.624], [1.896, 3.666, 19.899], [5.544, 7.127, 23.575], [7.137, 5.047, 19.362], [3.795, 0.719, 23.143], [7.904, 2.627, 16.623], [7.38, 10.322, 19.419], [9.033, 7.762, 18.13], [2.044, 8.558, 22.04], [9.045, 3.311, 22.06], [9.043, 4.685, 23.529], [2.046, 1.87, 23.58], [8.0, 9.665, 15.516], [5.545, 8.557, 22.04], [0.426, 10.457, 19.544], [1.873, 2.574, 18.179], [3.887, 10.058, 19.372], [6.929, 5.443, 15.978], [3.678, 5.186, 19.523], [1.926, 7.842, 18.106], [7.294, 5.977, 23.155], [3.794, 5.977, 23.154], [5.67, 9.204, 19.844], [9.044, 7.126, 23.575], [5.543, 9.931, 23.507], [8.856, 4.276, 16.169], [2.042, 4.685, 23.529], [5.546, 3.309, 22.061], [8.519, 0.988, 15.698], [5.143, 1.23, 18.972], [2.076, 8.932, 19.929], [0.294, 5.976, 23.153], [4.992, 5.573, 16.142], [3.792, 4.717, 21.575], [0.295, 0.72, 23.143], [9.114, 0.89, 20.155], [9.49, 8.254, 15.852], [2.251, 0.916, 19.243], [0.293, 4.718, 21.574], [5.544, 4.685, 23.529], [7.295, 4.719, 21.574], [9.126, 3.391, 19.798], [0.295, 2.195, 21.765], [9.047, 9.93, 23.508], [2.043, 7.126, 23.573], [3.921, 3.304, 18.483], [3.795, 7.441, 21.758], [0.293, 7.44, 21.756], [9.045, 8.556, 22.04], [0.194, 6.626, 17.884], [8.906, 6.09, 19.573], [2.046, 3.309, 22.06], [9.045, 1.869, 23.582], [7.294, 7.44, 21.757], [7.296, 2.195, 21.766], [3.019, 2.219, 16.204], [7.695, 9.455, 17.53], [0.245, 5.156, 19.442], [5.547, 1.87, 23.582], [2.046, 9.932, 23.508], [1.966, 6.286, 19.718], [8.81, 8.848, 19.853], [3.79, 9.965, 21.555], [4.627, 5.82, 13.158], [4.389, 0.925, 14.698], [0.248, 9.165, 18.102], [4.963, 2.582, 19.092], [0.008, 6.257, 15.058], [2.722, 4.897, 16.036], [3.388, 6.294, 17.728], [5.769, 6.61, 13.252], [0.158, 7.494, 15.552], [9.161, 2.026, 19.239], [7.505, 6.602, 17.466], [3.756, 5.618, 16.592], [0.125, 4.729, 15.997], [2.18, 9.1, 14.472], [7.95, 1.7, 18.42], [1.206, 5.255, 10.574], [6.344, 9.711, 14.432], [3.828, 9.07, 13.692], [0.676, 4.157, 17.724], [3.216, 1.012, 15.387]]}, "structure_after_r2SCAN": {"cell_angstrom": [10.5, 10.5, 29.0], "elements": "Si O O O O Si O Si O O O O O O O O Si O O O O Si Si O Si Si Si Si O O O O O O O O O Si O O O Si Si O O O Si O Si Si Si Si O O Si O O O O O O O Si Si O O Si Si O Si O O O O O O O Hf O O O O O O Hf Hf Hf Hf Hf Hf Hf O O Hf Hf Hf Hf Hf Hf Hf Hf Hf Hf O O O O O Hf O O O Hf O O Hf O O O O O O O O O O O O O Hf O O Hf O O O O O Hf O O O O O O O O B O O O B B B O B Ga Ga O O O O O B", "tags": "00000110011001011111111110001000100000011011111001110100100101001111111022111212111212111222212111111221221221112122111222122212221122221112211211111111111111111111", "positions_angstrom": [[9.438, 1.567, 7.554], [3.667, 6.087, 7.713], [10.252, 8.343, 5.933], [7.912, 2.169, 7.706], [0.241, 3.894, 8.835], [10.304, 9.401, 12.142], [7.256, 1.704, 13.283], [0.986, 3.529, 7.461], [6.335, 0.138, 7.468], [5.781, 3.712, 12.52], [5.749, 9.374, 10.126], [3.45, 8.221, 9.236], [4.907, 9.695, 5.576], [1.548, 2.446, 10.618], [9.073, 8.654, 8.432], [0.97, 3.566, 15.176], [4.322, 4.402, 12.714], [7.596, 0.476, 10.988], [3.324, 4.181, 11.465], [2.1, 0.488, 15.175], [0.824, 8.88, 13.225], [6.981, 3.282, 13.514], [8.328, 0.949, 12.33], [1.398, 8.304, 15.815], [10.266, 5.04, 9.831], [6.342, 1.71, 7.823], [2.511, 9.424, 8.646], [1.383, 8.343, 6.136], [10.374, 2.187, 18.349], [2.467, 2.821, 7.584], [5.47, 8.047, 7.516], [5.261, 2.635, 7.007], [9.414, 2.089, 12.038], [9.355, 0.16, 6.773], [1.267, 4.969, 6.787], [10.402, 2.577, 6.698], [9.43, 6.233, 9.173], [3.481, 10.419, 5.988], [10.253, 1.352, 8.947], [1.958, 10.488, 9.675], [5.379, 6.712, 9.787], [2.72, 5.62, 6.466], [4.942, 10.364, 13.642], [9.238, 4.424, 10.909], [5.822, 1.528, 9.445], [5.835, 7.76, 12.236], [1.739, 3.926, 11.304], [7.583, 8.795, 6.188], [6.082, 9.27, 6.653], [5.997, 0.396, 10.645], [6.113, 7.885, 10.666], [9.083, 7.728, 9.749], [2.229, 6.995, 5.703], [0.231, 0.223, 11.35], [9.071, 9.065, 6.844], [2.196, 9.582, 5.418], [3.472, 3.641, 13.861], [1.453, 8.596, 7.742], [3.56, 4.339, 5.8], [7.662, 7.621, 10.436], [3.37, 10.364, 7.628], [10.009, 8.287, 10.976], [4.518, 7.212, 8.525], [3.714, 2.834, 6.487], [8.974, 10.076, 13.021], [8.407, 4.072, 13.307], [2.562, 3.721, 15.153], [9.596, 3.661, 12.279], [6.579, 3.58, 15.062], [0.84, 1.065, 10.129], [5.179, 0.458, 12.087], [3.457, 1.497, 5.557], [0.236, 10.457, 21.434], [3.74, 2.683, 21.642], [3.404, 9.528, 17.643], [0.684, 3.903, 12.58], [6.7, 6.536, 14.074], [7.239, 1.211, 23.023], [5.582, 3.847, 19.824], [7.235, 10.456, 21.436], [6.745, 4.373, 17.544], [5.432, 6.455, 19.459], [1.849, 4.098, 19.777], [5.487, 7.617, 23.454], [7.11, 5.478, 19.213], [3.738, 1.209, 23.022], [7.887, 2.929, 16.532], [7.343, 10.726, 19.312], [8.983, 8.147, 18.05], [1.987, 9.048, 21.919], [8.988, 3.801, 21.938], [8.986, 5.175, 23.408], [1.989, 2.361, 23.458], [8.008, 9.958, 15.414], [5.488, 9.047, 21.918], [0.351, 10.887, 19.405], [1.81, 3.007, 18.043], [3.818, 10.52, 19.245], [6.904, 5.725, 15.896], [3.659, 5.619, 19.391], [1.887, 8.259, 17.999], [7.237, 6.467, 23.033], [3.737, 6.468, 23.033], [5.609, 9.675, 19.732], [8.987, 7.616, 23.454], [5.486, 10.422, 23.386], [8.838, 4.572, 16.07], [1.985, 5.175, 23.407], [5.489, 3.799, 21.939], [8.514, 1.288, 15.609], [5.036, 1.7, 18.837], [2.013, 9.398, 19.81], [0.237, 6.467, 23.032], [4.985, 5.984, 16.072], [3.736, 5.207, 21.454], [0.238, 1.211, 23.022], [9.071, 1.339, 20.076], [9.445, 8.516, 15.775], [2.168, 1.358, 19.099], [0.236, 5.209, 21.452], [5.487, 5.176, 23.407], [7.238, 5.209, 21.452], [9.028, 3.825, 19.668], [0.238, 2.686, 21.643], [8.99, 10.42, 23.387], [1.986, 7.617, 23.452], [3.847, 3.764, 18.301], [3.738, 7.931, 21.637], [0.236, 7.93, 21.635], [8.988, 9.046, 21.919], [0.154, 7.047, 17.813], [8.872, 6.534, 19.512], [1.989, 3.8, 21.939], [8.988, 2.359, 23.46], [7.237, 7.93, 21.636], [7.24, 2.685, 21.644], [3.042, 2.433, 16.112], [7.662, 9.796, 17.425], [0.224, 5.613, 19.343], [5.49, 2.36, 23.461], [1.989, 10.422, 23.387], [1.953, 6.736, 19.622], [8.788, 9.303, 19.749], [3.733, 10.456, 21.434], [4.599, 5.943, 13.057], [4.386, 1.097, 14.624], [0.192, 9.577, 17.977], [4.871, 3.048, 18.937], [0.01, 6.545, 14.961], [2.78, 5.129, 15.903], [3.274, 6.646, 17.562], [5.73, 6.745, 13.153], [0.125, 7.777, 15.485], [9.092, 2.45, 19.147], [7.499, 6.893, 17.39], [3.728, 5.95, 16.469], [0.104, 5.023, 15.884], [2.148, 9.328, 14.401], [7.869, 2.065, 18.34], [1.212, 5.287, 10.542], [6.327, 9.879, 14.388], [3.808, 9.216, 13.678], [0.637, 4.608, 17.633], [3.195, 1.233, 15.277]]}, "run_times": ["melt and quench of 2 cells with the learned potential PET-MAD, 64 runs (164 atoms): 2,203 to 5,410 s each on 4 vCPUs (AMD EPYC, Intel Xeon).", "r²SCAN relaxation, 128 runs (164 atoms): 99 to 746 s each on 16 vCPUs (AMD EPYC, Intel Xeon).", "HSE06 single point, 4 runs (164 atoms): 382 to 985 s each on 16 vCPUs (AMD EPYC, Intel Xeon)."]}